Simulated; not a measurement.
{"formula": "Fe4Pd5Cu", "space_group": "P4/mmm", "property": "optical response and colour of a metal", "method": {"name": "r²SCAN", "program": "dft", "known_error": "In our tests on 21 metals, its reflectance near 633 nm missed the measured one by 4 percentage points in the median, but by 19 to 28 in copper, TiN and AuAl₂, and in an earlier test by 38 in VN."}, "notes": ["The spectrum is that of independent particles, without local fields or spin–orbit coupling. The free electrons' damping isn't calculated, but taken as 0.1 eV. The transitions between bands are smeared by 0.1 eV, and their lifetimes, which would smooth peaks and dips, are left out.", "A reflectance is a flat surface's at normal incidence, and the colour is that of its mirror reflection in daylight. They and ε are means over polarisations. The film is free-standing and has that mean ε, and the sunlight is AM1.5G. The sphere is far smaller than the wavelength, and a value for a range is a mean over photon energy.", "These are the figures of the magnetic order that is given, and can change much with that order. The plasma energy and colour can be far off if the moments are false.", "The lowest plasmon is taken as the first energy at which ε₁ rises through zero with an ε₂ under 2, or under 5 if that zero is sharp.", "The remaining notes are on the crystal's structure and ground state.", "r²SCAN puts the magnetic metals Cr, Fe and Co too low in energy beside many of their compounds, so one that has been made can seem unstable, most of all where that element is among its competing phases.", "r²SCAN can give a metal moments that are too large, or that the real one lacks, and can choose the wrong order."], "structure": {"cell": {"a": 2.726, "c": 18.346}, "sites": [["Fe", "2g", 0, 0, 0.1011], ["Fe", "2g", 0, 0, 0.3033], ["Pd", "1c", 0.5, 0.5, 0], ["Pd", "2h", 0.5, 0.5, 0.2021], ["Pd", "2h", 0.5, 0.5, 0.4019], ["Cu", "1b", 0, 0, 0.5]], "relaxed_in": "r²SCAN", "starting_structure": "a calculated one from the Alexandria database"}, "values": {"unscreened_plasma_energy_of_free_electrons_eV": 6.36, "least_unscreened_plasma_energy_over_polarisations_eV": 5.99, "polarisation_of_plasmon_and_onset": "none, as they are those of the mean ε", "lowest_plasmon_eV": null, "interband_onset_eV": null, "reflectance_percent": {"450 nm": 59, "550 nm": 60, "633 nm": 61, "650 nm": 62}, "permittivity_at_633_nm": {"ε1": -6.5, "ε2": 23}, "interband_ε2": {"0.5 eV": 37, "0.75 eV": 24, "1 eV": 22, "1.25 eV": 26, "1.5 eV": 26, "2 eV": 22, "3 eV": 12, "5 eV": 5.7}, "plasmonic_quality_−ε1/ε2_at_633_nm": 0.28, "colour_CIELAB": {"L*": 82, "a*": 0, "b*": 2, "C*": 2}, "sunlight_absorbed_by_an_opaque_piece_percent": 34, "daylight_through_a_10_nm_film_percent": 21, "width_of_hyperbolic_range_eV": 0.0, "absorption_of_a_small_sphere_in_water_um2_per_um3": {"400 to 700 nm": 15, "700 to 1350 nm": 5.0}, "mean_interband_ε2_from_800_to_2500_nm": 25}, "ground_state": {"method": "r²SCAN", "program": "dft", "energy_above_hull_meV_per_atom": 20, "magnetic_order": "ferromagnetic"}, "notes_on_the_results": {"notes": ["The free electrons' plasma energy is 6.36 eV (6.5 across c and 6.0 along c). The mean ε₁ first rises through zero at 8.90 eV, but with an ε₂ of 2.2 that is too damped to count as a plasmon. With such a loss a zero counts only if its width is under a fifth of its energy, and this one's width is 7.76 eV. The mean ε has no plasmon up to 24 eV.", "The mean ε₂ of the transitions between bands is already over 1 at 0.3 eV, the lowest energy that is looked at, so no onset is given.", "At 633 nm, depending on the polarisation, it reflects 64% across c and 57% along c, a contrast of 6 points by the unrounded values.", "The absorption of a small sphere of it in water has no strong, clear peak between 0.5 and 5 eV, but rises to 93 μm² per μm³ by 5 eV. The sphere's plasmon needs ε₁ near −3.5 and a small ε₂."]}, "run_times": {"this_property": ["r²SCAN single point with independent-particle optics (10 atoms, 676 k-points, 338-point k-mesh for the optics, 186 bands, k·p interpolation between the k-points, spin-polarised): 1.9 min on 16 vCPUs (AMD EPYC)."]}}